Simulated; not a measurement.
{"fragment": "SiH2OC(CF3)(CHC(CF3)(O))", "formula": "SiC5H3O2F6", "face": "Ir(111)", "about": "Part of a network of reactions for the thermal atomic layer deposition of Ir on itself. The slab was cut from the crystal at rev-vdW-DF2's lattice (a = 3.859 Å), and is 11.1 Å thick, with its lowest 67% of atoms held. In rev-vdW-DF2's tests of this slab with Cl, CO and an adatom, a finer k-mesh than the energies' moved an energy of adsorption by up to 0.02 eV (1.0%), a wider cell (where the site was the same) by 0.05 eV (2.3%), and more held layers by 0.06 eV (2.9%), where the percentages are of those energies' mean size.", "method": "Plane-wave PAW DFT. rev-vdW-DF2 made the structures and vibrations, from starts that learned potentials proposed, and r²SCAN+rVV10, optB88-vdW and RPBE are single points on those structures. optB88-vdW is close kin to rev-vdW-DF2, so their agreement shows little, and RPBE has no dispersion, so it binds large fragments too weakly. A star marks what is adsorbed. Each fragment is alone in its cell on a clean face, where a film that grows is crowded and rough. Energies are electronic, with no zero-point energy unless they say so. The slab is Ir150, with its lowest 100 atoms held, in a cell of 1.61 nm² by 30 Å, with a dipole correction. Its k-mesh is 2×2 shifted for structures and 3×3 shifted for energies, which are extrapolated from a Gaussian smearing of 0.2 eV. Each energy had a search for lower electronic states. rev-vdW-DF2's also tested for a magnet, and the other methods have spin only where it found one. Free molecules and solids were relaxed in rev-vdW-DF2 too, in cells and meshes of their own, and each method has one cutoff for them and the slab. Atoms count as bonded within 1.22 times the sum of their covalent radii plus 0.1 Å, and hollows of different stacking aren't told apart. Wavenumbers are with the slab held still, so by the reduced mass the stretch of a bond to one of its atoms is too low, by up to about half where that atom is much the lighter.", "search": "The learned potential PET-MAD relaxed 112 starts, which were made by docking it at random sites. It then tried 96 changes to the lowest. Another learned potential relaxed 144 more starts. DFT relaxed 5 of the proposed structures.", "known_errors": ["Against 9 binding energies of H, O and small molecules on Ru, Rh and Ir, derived from measurements, the mean absolute error was 0.33 eV (29% of the mean size) in rev-vdW-DF2, 0.49 (43%) in r²SCAN+rVV10, 0.33 (29%) in optB88-vdW and 0.29 (25%) in RPBE. In rev-vdW-DF2, all of them were too strong. RPBE's error is mostly that of NH₃ and two alkanes, which it binds too weakly or not at all. In rev-vdW-DF2, 7 differences between them of over 0.2 eV (0.61 on average) were 25% off, and 100% had the right sign. So rev-vdW-DF2 missed our pass mark (0.2 eV and 25%, with differences under 50% off and 85% right in sign). Trends between faces are barely tested. No measured case had a halogen, a precursor or a large ligand, or was on Mo or a compound.", "A random 75 early fragments were searched again, about three times as hard and from another seed. In rev-vdW-DF2 that found a state over 0.1 eV lower (3% of a mean formation energy) in 6 of them, by at most 0.8 eV. The larger ones among them had had about 50 to 65 starts on PET-MAD, where later ones have 112."], "first_starts_that_became_something_else_on_PET-MAD": {"SiHOC(CF3)(CHC(CF3)(O))* + H*": 85, "SiOC(CF3)(CHC(CF3)(O))* + 2 H*": 5, "cyclo[C(CF3)CHC(CF3)OSiHO]* + H*": 4, "cyclo[C(CF3)CHC(CF3)OSiO]* + 2 H*": 2, "others": 4}, "formation_energy_eV": {"reaction": "2 H2O(g) + 5 CH4(g) + SiH4(g) + 6 HF(g) → SiH2OC(CF3)(CHC(CF3)(O))* + 15.5 H2(g)", "rev-vdW-DF2": 6.66, "r²SCAN+rVV10": 6.74, "optB88-vdW": 6.39, "RPBE": 10.76, "range": "4.37 eV, 57% of their mean size (0.35 eV without RPBE)", "signs": "agree"}, "in_rev-vdW-DF2": {"bonded": "O to 1 Ir; C to 1 Ir (×3); Si to 1 Ir", "bonds_to_the_slab_Å": {"O1–Ir(s)": [2.03], "C2–Ir(s)": [2.15], "C3–Ir(s)": [2.19], "C5–Ir(s)": [2.22], "Si7–Ir(s)": [2.35]}, "own_bonds_Å": {"O1–C2": 1.38, "C2–C3": 1.49, "C3–C5": 1.45, "C5–O6": 1.35, "O6–Si7": 1.69, "Si7–H8": 1.5, "Si7–H9": 1.5, "C5–C10": 1.54, "C10–F11": 1.35, "C10–F12": 1.36, "C10–F13": 1.35, "C2–C14": 1.54, "C14–F15": 1.35, "C14–F16": 1.36, "C14–F17": 1.36}, "bader_charge_e": -0.14, "bader_charges_e": {"O1": -0.92, "C2": 0.5, "C3": -0.08, "C5": 0.58, "O6": -1.32, "Si7": 2.54, "C10": 1.75, "F11": -0.61, "F12": -0.64, "F13": -0.63, "C14": 1.75, "F15": -0.64, "F16": -0.64, "F17": -0.61}, "work_function_eV": {"clean": 5.75, "with_it": 5.93}, "d_band_centre_of_the_bonded_atoms_when_clean_eV": -2.13, "largest_move_of_a_slab_atom_Å": 0.29, "wavenumbers_cm-1": "41 58 60 63 72 73 82 110 137 185 200 218 240 280 304 308 327 380 398 436 464 473 497 512 533 559 601 613 664 680 692 727 774 793 846 915 927 980 1022 1071 1084 1087 1096 1136 1174 1208 1264 1356 2065 2123 3009", "poses_and_their_eV_above_it_on_the_structures_mesh": [["O to 1 Ir; C to 1 Ir (×3); Si to 1 Ir", 0.0], ["O to 1 Ir; C to 1 Ir (×3); Si to 1 Ir", 0.09], ["O to 1 Ir (×2); C to 1 Ir (×2); Si to 3 Ir", 0.12]], "structure_Å": "O1 0.00 0.00 1.98; C2 -0.31 -1.34 2.06; C3 0.87 -2.26 2.16; H4 0.62 -3.29 2.43; C5 2.21 -1.81 2.48; O6 2.45 -0.60 3.03; Si7 3.08 0.81 2.35; H8 2.12 1.90 2.72; H9 4.36 1.08 3.08; C10 3.11 -2.83 3.20; F11 2.84 -2.79 4.53; F12 2.92 -4.11 2.81; F13 4.42 -2.53 3.05; C14 -1.34 -1.57 3.18; F15 -2.45 -0.82 3.02; F16 -1.72 -2.87 3.26; F17 -0.79 -1.24 4.38; Ir(s) 0.48 0.41 0.05; Ir(s) -0.87 -1.95 0.08; Ir(s) 1.96 -2.02 0.28; Ir(s) 3.28 0.41 0.04"}, "doubts": ["Some of these results are doubtful; see the notes after them."], "notes_on_the_results": {"doubts": ["It has a pose 0.88 eV lower in rev-vdW-DF2 that counts as broken, though its Si–H distance is only 2.17 Å, so its energy depends on where a bond is taken to end.", "In DFT 2 of its 5 starts didn't stay whole, and the lowest of those became SiHOC(CF3)(CHC(CF3)(O))* + H*, so this minimum may be a high and short-lived one, whose energy is no guide to how strongly the face binds it."]}, "run_times": ["a search for a fragment's poses with the learned potential PET-MAD (167 atoms): 1,520 s on 16 vCPUs (Intel Xeon).", "relaxations with a learned potential, and not DFT (167 atoms): 33 s on one shared H100.", "rev-vdW-DF2 relaxation of a slab, 6 runs (150 to 167 atoms): 177 to 799 s each on 16 vCPUs (AMD EPYC, Intel Xeon).", "a run of the DFT code that needed more memory, 2 runs (150 to 167 atoms): 260 to 526 s each on 16 vCPUs (AMD EPYC, Intel Xeon).", "rev-vdW-DF2 single point on a slab, with a search for lower electronic states, 2 runs (150 to 167 atoms): 962 to 2,548 s each on 32 vCPUs (AMD EPYC, Intel Xeon).", "r²SCAN+rVV10 single point on a slab, with a search for lower electronic states, 2 runs (150 to 167 atoms): 475 to 1,099 s each on 16 vCPUs (AMD EPYC, Intel Xeon).", "optB88-vdW single point on a slab, with a search for lower electronic states, 2 runs (150 to 167 atoms): 189 to 277 s each on 16 vCPUs (AMD EPYC).", "RPBE single point on a slab, with a search for lower electronic states, 2 runs (150 to 167 atoms): 123 to 420 s each on 16 vCPUs (AMD EPYC, Intel Xeon).", "rev-vdW-DF2 single point on a slab, with a search for lower electronic states (150 atoms): 111 s on 16 vCPUs (AMD EPYC).", "rev-vdW-DF2 force constants of an adsorbate by finite differences in the DFT code, 3 runs (167 atoms): 2,081 to 3,776 s each on 16 vCPUs (AMD EPYC, Intel Xeon)."]}